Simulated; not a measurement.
{"formula": "HfZnIn", "space_group": "P-6m2", "property": "orbital make-up of the electronic states", "method": {"name": "r²SCAN, with Löwdin's projections of the states", "program": "our DFT code", "known_error": "In our tests on 61 crystals, our DFT code and VASP agreed within 0.05 eV on a centre and 1 point on a share nine times in ten, but another choice of orbitals often changes a share by 10 to 60% of itself, and typically moves a centre by 0.1 eV, or by 0.3 for an early metal's d and 0.7 for a metal's p."}, "notes": ["Our DFT code projects the states on free atoms' orbitals, made orthogonal by Löwdin's method, and our own script averages over energy, so counts and shares are approximate.", "A shell's centre is the mean energy of the middle 80% of its filled states, over all its element's atoms, and its marks are the means around their 10% and 90% points. Its count includes its share of the bonds, so a formally empty shell has one too.", "In our tests against measurement (in arXiv:1505.05245 and arXiv:2007.11150), r²SCAN put the d states of Zn and Cd 1.6 to 3.2 eV too high.", "Energies are from the Fermi level, and states are counted down to −17 eV. A shell may have gaps between its marks, so its centre is a mean and needn't be a level. Weight in a distant band can pull a mark far out, and the centre too.", "Densities of states are of both spins, and are converged to about 5%, except beside narrow peaks and in dips. Those at the Fermi level are averaged over about 0.1 eV, so beside a steep edge they take in its tail.", "The rest of the states lies in shells that aren't named, such as most elements' outer s, or in no orbital, as between the atoms. Most metals' empty p shells aren't projected on, so their neighbours' counts and shares take in part of that weight.", "These states are calculated without spin–orbit coupling, which would split Hf 5d and In 5p."], "values": {"filled_shells": {"Hf 5d": {"electrons_per_atom": 3.4, "centre_eV": -2.14, "lower_mark_eV": -6.1, "upper_mark_eV": -0.4}, "Zn 3d": {"electrons_per_atom": 9.9, "centre_eV": -7.75, "lower_mark_eV": -8.0, "upper_mark_eV": -7.5}, "In 5s": {"electrons_per_atom": 1.1, "centre_eV": -6.92, "lower_mark_eV": -9.3, "upper_mark_eV": -3.3}, "In 5p": {"electrons_per_atom": 2.8, "centre_eV": -3.52, "lower_mark_eV": -7.4, "upper_mark_eV": -1.3}}, "states_at_the_fermi_level_per_eV_per_atom": 0.32, "mean_states_per_eV_per_atom_in_ranges_from_the_fermi_level": {"−1.5 to 0 eV": 0.5, "−0.3 to 0 eV": 0.36, "0 to 0.3 eV": 0.26, "0 to 1.5 eV": 0.53}, "shares_at_the_fermi_level_percent": {"Hf 5d": 76, "In 5p": 10, "Zn 3d": 1, "In 5s": 1, "the rest": 12}, "states_at_the_fermi_level_per_eV_per_atom_of_its_element": {"Hf 5d": 0.72, "Zn 3d": 0.012, "In 5s": 0.012, "In 5p": 0.095}}, "structure": {"cell": {"a": 4.543, "c": 3.193}, "sites": [["Hf", "1a", 0, 0, 0], ["Zn", "1d", "1/3", "2/3", 0.5], ["In", "1f", "2/3", "1/3", 0.5]], "relaxed_in": "r²SCAN", "starting_structure": "a calculated one from the Alexandria database"}, "ground_state": {"method": "r²SCAN", "program": "our DFT code", "energy_above_hull_meV_per_atom": 70, "magnetic_order": "none"}, "notes_on_the_results": {"notes": ["Within 1.5 eV of the Fermi level the density of states, per eV and atom and averaged over about 0.1 eV, is highest (0.94) at +1.20 eV. Within 1.5 eV of the Fermi level it is lowest (0.23) at +0.30 eV."]}, "run_times": {"this_property": ["Our DFT code, r²SCAN single point with density of states (3 atoms, 891 k-points, 6,069-point k-mesh for the density of states): 29 s on 4 vCPUs (Intel Xeon)."]}}